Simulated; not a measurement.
{"formula": "K2CaHfSe4", "space_group": "P2/m", "property": "spin–orbit splittings at the band edges", "method": {"name": "r²SCAN with spin–orbit coupling", "program": "dft", "known_error": "In our tests on 11 semiconductors with no atom heavier than tellurium, r²SCAN's split-off energies were typically 5% under the measured ones (in Carrier and Wei, arXiv:cond-mat/0403409), while its gaps are usually too narrow, and its spin splittings have had only one test against measurement (Sakano et al., arXiv:1205.3005)."}, "notes": ["The bands, and so the gap, were made self-consistent with spin–orbit coupling, with no atom moved.", "The crystal has an inversion, which with time reversal keeps every level twofold, so no band's spins are split.", "The remaining notes are on the crystal's structure and ground state.", "The gap in r²SCAN+rVV10 is typically 20 to 30% too narrow, by our tests."], "caution": "Some of these results are doubtful; see the notes after them.", "structure": {"cell": {"a": 7.166, "b": 4.055, "c": 7.847, "beta": 106.9}, "sites": [["K", "1a", 0, 0, 0], ["K", "1e", 0.5, 0.5, 0], ["Ca", "1f", 0, 0.5, 0.5], ["Hf", "1g", 0.5, 0, 0.5], ["Se", "2m", 0.2604, 0, 0.7038], ["Se", "2n", 0.2861, 0.5, 0.3003]], "relaxed_in": "r²SCAN+rVV10", "starting_structure": "a calculated one from the Alexandria database"}, "values": {"r²SCAN_gap_without_the_coupling_eV": 1.24, "r²SCAN_gap_with_the_coupling_eV": 1.18, "valence_top_at": "Γ", "conduction_bottom_at": "Γ", "valence_spin_splitting_meV": 0, "valence_spin_splitting_coefficient_α_eV_Å": 0, "conduction_spin_splitting_meV": 0, "conduction_spin_splitting_coefficient_α_eV_Å": 0}, "ground_state": {"method": "r²SCAN+rVV10", "program": "dft", "energy_above_hull_meV_per_atom": 27, "magnetic_order": "none"}, "notes_on_the_results": {"notes": ["Without the coupling, the valence edge at Γ has three levels within 575 meV. With it, the second pair of levels there lies 300 meV lower than the first, and the third 727 meV lower. The closest fit to one threefold level has a split-off energy of 387 meV. That doesn't count as a value, since levels so far apart may be unrelated, and fit by chance.", "Without the coupling, the conduction edge isn't a threefold level that lies clear of the other bands, so it gets no split-off energy.", "The remaining notes are on the crystal's structure and ground state.", "The crystal lies 27 meV per atom above another structure of this formula, one from our own calculations in space group C2/c."]}, "run_times": {"this_property": ["r²SCAN single point, 2 runs (8 atoms): 13 s (48 k-points) and 22 s (168 k-points) on 4 vCPUs (Intel Xeon).", "r²SCAN single point with band energies, 2 runs (8 atoms, 48 k-points): 14 s (bands at 5 k-points) and 23 s (bands at 111 k-points) on 4 vCPUs (Intel Xeon).", "r²SCAN+SOC single point with band energies (8 atoms, 48 k-points, with a search for the band edges over many further k-points): 19 s on 16 vCPUs (Intel Xeon).", "Together these used 9.9 vCPU-minutes."]}}